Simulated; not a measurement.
{"title": "First ligand exchange, on α-cristobalite SiO₂(101) with 4.9 single silanols per nm²: BBr₃ binds at O–H and loses Br as HBr", "sort": "first ligand exchange", "process": "Steps of this sort occur in a precursor's half-cycle of atomic layer deposition. These molecules and this surface are one of many combinations that were calculated for comparison, and need not be a working process.", "equation": "O–H* + BBr₃ → O–BBr₂* + HBr", "notation": "A star marks what is bound to the surface.", "surface": "α-cristobalite SiO₂(101) with 4.9 single silanols per nm²", "molecules": ["BBr₃, boron tribromide", "HBr, hydrogen bromide"], "series": [{"series": "on several surfaces: BBr₃ binds at X–H and loses Br as HBr", "what_changes": "the surface", "here": "α-cristobalite SiO₂(101) with 4.9 single silanols per nm²"}, {"series": "on α-cristobalite SiO₂(101) with 4.9 single silanols per nm²: MBr₃ binds at O–H and loses Br as HBr", "what_changes": "the central atom M", "here": "B"}, {"series": "on α-cristobalite SiO₂(101) with 4.9 single silanols per nm²: BL₃ binds at O–H and loses L as HL", "what_changes": "the ligand L", "here": "Br"}], "method": {"slab": "The slab was cut from the bulk crystal, with two sheets of tetrahedra. Its lowest layers are held at the bulk's places, and their cut bonds are capped with H. Its top was annealed with the learned potential PET-MAD-S 1.6, and r²SCAN+rVV10 then chose among several forms. The cell has r²SCAN+rVV10's own lattice constants. For this record DFT relaxed all but the 40 held atoms of the slab's 112 (Si₃₂H₁₆O₆₄), in a periodic cell of 12.86 by 12.86 Å at 99° (1.63 nm²) that is 22.5 Å high.", "dft": "Plane-wave PAW DFT in our DFT code, with a cutoff of 540 eV (around which the plane waves fade out), the Γ point alone, Gaussian smearing of 0.01 eV and a dipole correction. Each gas is one molecule in a box, at the same cutoff. Structures were converged on r²SCAN+rVV10's own forces, to 0.03 eV/Å unless a doubt says otherwise, by our optimiser, in which a learned potential only chooses the next point. Each energy is then a single point with a search for lower electronic states, magnetic ones included. The values in HSE06-D3(BJ), rev-vdW-DF2, RPBE and ωB97M-V are such single points on r²SCAN+rVV10's structures, and not those methods' own minima or saddles. RPBE has no dispersion term, so can put a state that dispersion binds, as it does a large adsorbed molecule, far too high.", "search": "Paths were searched with the potential PET-MAD (PET-MAD-S 1.6, learned from r²SCAN without spin), with D3(BJ) added. From 8 choices of reacting atoms it relaxed 190 poses with the bonds half made, tried to climb from 16 of them to saddles, and drove the bonds from 20 other starts, and found 26 paths, repeats included. The choices were of these sorts: at an OH bonded to one Si, with that group's own hydrogen; at an OH bonded to one Si, with the proton of a neighbour, an OH bonded to one Si. A second learned potential made 136 further searches for saddles and relaxed 200 poses of the adsorbed gas. The path that is given began as the second potential's proposal. 4 of the lowest paths were then tried in DFT. Each saddle has a negative curvature in DFT, and was followed down on both sides. A lower path, or another reaction altogether, may exist. Any barrier between the gas and the path's start wasn't searched for in DFT.", "clusters": "A value “on a cluster” is the slab's in ωB97M-V, plus the named method's less ωB97M-V's on H8BBr3O2Si2, which is cut from each structure around the reacting atoms, with H on its 6 cut bonds. A gas is its own cluster. Those runs are our DFT code's, all-electron and scalar-relativistic, with the functionals in x2c-TZVPPall with added diffuse functions, and with no counterpoise correction. CCSD(T) is on restricted Hartree–Fock orbitals, with a frozen core and frozen natural orbitals, in x2c-TZVPPall, and MP2 adds the step to x2c-QZVPPall with diffuse functions, without extrapolating. Whatever the cluster leaves out, such as most of a molecule's binding by dispersion, stays the hybrid's. As a test of the cut, the change from r²SCAN+rVV10 to ωB97M-V in the barrier differs by 0.01 eV between cluster and slab, or 5% of that value.", "zero_point_terms": "They are harmonic, from the vibrations of 10 atoms at and around the reacting bonds, with all the others held. Each is for r²SCAN+rVV10's own states, and needn't suit a method whose value is between others.", "warnings": "The optimiser's points go through the program's interface for dynamics, which can warn of a trajectory's energy whenever the search jumps to an unrelated structure. A real change of electronic state at a given structure shows against its single point, and is then listed as a doubt."}, "known_errors": ["This sort of step missed our check against measurements. Against 4 measured apparent activation energies, of silanes with silica's OH and of water with Al–CH₃, with zero-point terms added, r²SCAN+rVV10 was off by 0.27 eV on average (31% of their mean size), and too low in 2. On the same structures the error was 0.26 eV (30%) in HSE06-D3(BJ), 0.28 eV (33%) in rev-vdW-DF2, 0.48 eV (56%) in RPBE. Of 5 differences over 0.3 eV between those cases, r²SCAN+rVV10 had the right sign in 3, and was off by 0.45 eV (55%) on average. One reference was measured in supercritical CO₂, and one is our slope through two measured rates. No barrier of a metal precursor, or on a nitride, was checked. As a rough test of energies, one molecule's ligand exchanges in r²SCAN+rVV10 released this share of a whole cycle's measured heat, which includes the film's condensation: 72% for Al₂O₃.", "In 97 random steps of this kind, searched with one potential, a second search with twice the tries found a path more than 0.1 eV lower, or one with no barrier, in 16, where barriers averaged 0.9 eV. Three slower ones hadn't ended, and neither search can find a mechanism that wasn't among its routes.", "On our structures, mostly of non-metals, VASP's single points repeated 133 of r²SCAN+rVV10's barriers to 0.008 eV on average (1% of their mean size), and 159 reaction energies to 0.012 eV (1%). A finer k-mesh moved such values by under 0.01 eV on average (under 1%), and by 0.17 eV at most.", "Energies are electronic ones, extrapolated to no smearing, with no zero-point, thermal or entropy terms and no spin–orbit coupling. They hold for this slab and coverage, and the slab's size wasn't varied for this case."], "reacting_bonds": {"site_and_mechanism": "at an OH bonded to one Si, with the proton of a neighbour, an OH bonded to one Si", "bonds_to_form": ["H109–Br114", "B113–O98"], "bonds_to_break": ["O105–H109"], "pairs_that_the_search_drew_together": ["H102–O105"], "bonds_free_to_break_or_stay": ["B113–Br114", "O98–H102"]}, "outcome": "Two saddles were found on the path. The path's largest rise is from the path's end to the products apart.", "values": [{"quantity": "barrier", "definition": "The energy of saddle 1 less that of the adsorbed complex. It's the path's largest rise from a minimum to a later saddle. The path itself starts 0.13 eV above the latter, and no barrier between those two was calculated.", "eV": {"r²SCAN+rVV10": 0.32, "CCSD(T) on a cluster": 0.4, "HSE06-D3(BJ)": 0.36, "rev-vdW-DF2": 0.29, "RPBE": 0.52, "ωB97M-V": 0.39}, "agreement": "The slab's 4 methods with dispersion span 0.10 eV, or 31% of r²SCAN+rVV10's value.", "zero_point_term_to_add_eV": {"r²SCAN+rVV10": -0.08}}, {"quantity": "saddle's energy from the gas", "definition": "The energy of saddle 1 less that of the reactants apart. It's negative where the saddle lies below the gas's level.", "eV": {"r²SCAN+rVV10": -0.49, "CCSD(T) on a cluster": -0.42, "HSE06-D3(BJ)": -0.56, "rev-vdW-DF2": -0.39, "RPBE": 0.67, "ωB97M-V": -0.47}, "agreement": "The slab's 4 methods with dispersion agree on the sign, and span 0.17 eV, or 35% of r²SCAN+rVV10's value. RPBE, without dispersion, has the opposite sign to r²SCAN+rVV10.", "zero_point_term_to_add_eV": {"r²SCAN+rVV10": -0.04}}, {"quantity": "reverse barrier", "definition": "The energy of saddle 1 less that of the path's end. It's the largest such rise on the way back from the path's end.", "eV": {"r²SCAN+rVV10": 0.65, "CCSD(T) on a cluster": 0.73, "HSE06-D3(BJ)": 0.68, "rev-vdW-DF2": 0.65, "RPBE": 0.94, "ωB97M-V": 0.72}, "agreement": "The slab's 4 methods with dispersion span 0.07 eV, or 11% of r²SCAN+rVV10's value.", "zero_point_term_to_add_eV": {"r²SCAN+rVV10": 0.03}}, {"quantity": "largest rise", "definition": "Each method's own largest rise from one state to a later one, between the reactants and the products, among the states that it calculated. In r²SCAN+rVV10 it's from the path's end to the products apart.", "eV": {"r²SCAN+rVV10": 0.42, "CCSD(T) on a cluster": 0.4, "HSE06-D3(BJ)": 0.45, "rev-vdW-DF2": 0.38, "RPBE": 0.67, "ωB97M-V": 0.39}, "agreement": "The slab's 4 methods with dispersion span 0.07 eV, or 17% of r²SCAN+rVV10's value.", "zero_point_term_to_add_eV": {"r²SCAN+rVV10": -0.05}}, {"quantity": "adsorption energy", "definition": "The energy of the adsorbed complex less that of the reactants apart. It's negative where the gas binds, before it reacts. Only places near the reacting sites were searched.", "eV": {"r²SCAN+rVV10": -0.81, "CCSD(T) on a cluster": -0.82, "HSE06-D3(BJ)": -0.93, "rev-vdW-DF2": -0.68, "RPBE": 0.15, "ωB97M-V": -0.86}, "agreement": "The slab's 4 methods with dispersion agree on the sign, and span 0.25 eV, or 31% of r²SCAN+rVV10's value. RPBE, without dispersion, has the opposite sign to r²SCAN+rVV10.", "zero_point_term_to_add_eV": {"r²SCAN+rVV10": 0.03}}, {"quantity": "reaction energy", "definition": "The energy of the products apart less that of the reactants apart. It's negative where the step releases energy. The surface after was relaxed from this path's end, and may not be in its lowest form.", "eV": {"r²SCAN+rVV10": -0.73, "CCSD(T) on a cluster": -0.78, "HSE06-D3(BJ)": -0.8, "rev-vdW-DF2": -0.66, "RPBE": -0.27, "ωB97M-V": -0.8}, "agreement": "The slab's 4 methods with dispersion agree on the sign, and span 0.14 eV, or 19% of r²SCAN+rVV10's value. RPBE, without dispersion, has the same sign as r²SCAN+rVV10.", "zero_point_term_to_add_eV": {"r²SCAN+rVV10": -0.12}}, {"quantity": "reaction energy to the lowest product found", "definition": "The same equation's energy, to the lowest product of a separate search over sites and conformers, which a learned potential proposed and DFT relaxed. No path to that product was calculated. This case's series take this value. Its route or site, before it relaxed: at an OH bonded to one Si, with that group's own hydrogen. In it O98 is bonded to B113 and Si74; B113 is bonded to O98, Br115 and Br116.", "eV": {"r²SCAN+rVV10": -0.8, "HSE06-D3(BJ)": -0.85, "rev-vdW-DF2": -0.74, "RPBE": -0.3, "ωB97M-V": -0.87}, "agreement": "The slab's 4 methods with dispersion agree on the sign, and span 0.13 eV, or 16% of r²SCAN+rVV10's value. RPBE, without dispersion, has the same sign as r²SCAN+rVV10."}, {"quantity": "reaction energy before anything leaves", "definition": "The energy of the path's end less that of the reactants apart.", "eV": {"r²SCAN+rVV10": -1.15, "CCSD(T) on a cluster": -1.15, "HSE06-D3(BJ)": -1.25, "rev-vdW-DF2": -1.04, "RPBE": -0.27, "ωB97M-V": -1.19}, "agreement": "The slab's 4 methods with dispersion agree on the sign, and span 0.21 eV, or 18% of r²SCAN+rVV10's value. RPBE, without dispersion, has the same sign as r²SCAN+rVV10.", "zero_point_term_to_add_eV": {"r²SCAN+rVV10": -0.08}}, {"quantity": "desorption energy of what leaves", "definition": "The energy of the products apart less that of the path's end. It includes the surface's relaxation afterwards, and no barrier to it was searched for.", "eV": {"r²SCAN+rVV10": 0.42, "CCSD(T) on a cluster": 0.37, "HSE06-D3(BJ)": 0.45, "rev-vdW-DF2": 0.38, "RPBE": 0.0, "ωB97M-V": 0.39}, "agreement": "The slab's 4 methods with dispersion agree on the sign, and span 0.07 eV, or 17% of r²SCAN+rVV10's value.", "zero_point_term_to_add_eV": {"r²SCAN+rVV10": -0.05}}], "rate_constants": {"about": "log₁₀ of rates in s⁻¹ over one saddle at one site, by harmonic transition-state theory. Each takes its method's energies, and r²SCAN+rVV10's quantum vibrations of the atoms that the zero-point terms cover, with those under 50 cm⁻¹ raised to that. The spread is that of the methods with dispersion. It isn't the whole error, since tunnelling, other paths, anharmonic motion and the other atoms' entropy are left out. None is given where a barrier is too low for the theory, or from a molecule that the method binds by under 3kT. They haven't been checked against measurements, and aren't rates of growth or etching.", "tables": [{"of": "From the gas over saddle 1. It's for a free site and an ideal gas at 1 Torr, and holds while adsorbed molecules mostly desorb again. None is given where they would mostly fill the site.", "rates": [{"celsius": 200, "log10_per_second": {"r²SCAN+rVV10": null, "CCSD(T) on a cluster": 4.4, "HSE06-D3(BJ)": null, "rev-vdW-DF2": 4.1, "RPBE": -7.1, "ωB97M-V": null}}, {"celsius": 300, "log10_per_second": {"r²SCAN+rVV10": 4.3, "CCSD(T) on a cluster": 3.6, "HSE06-D3(BJ)": null, "rev-vdW-DF2": 3.4, "RPBE": -5.9, "ωB97M-V": 4.1}}, {"celsius": 400, "log10_per_second": {"r²SCAN+rVV10": 3.7, "CCSD(T) on a cluster": 3.1, "HSE06-D3(BJ)": 4.2, "rev-vdW-DF2": 2.9, "RPBE": -5.0, "ωB97M-V": 3.5}, "spread_in_decades": 1.3}]}, {"of": "From the adsorbed complex over saddle 1. The molecule can desorb instead, so this doesn't rank gases by how readily they react. Another stretch of the step rises by more than this barrier, so the whole step can be slower.", "rates": [{"celsius": 100, "log10_per_second": {"r²SCAN+rVV10": 9.2, "CCSD(T) on a cluster": 8.1, "HSE06-D3(BJ)": 8.6, "rev-vdW-DF2": 9.5, "RPBE": null, "ωB97M-V": 8.3}, "spread_in_decades": 1.4}, {"celsius": 200, "log10_per_second": {"r²SCAN+rVV10": 9.9, "CCSD(T) on a cluster": 9.0, "HSE06-D3(BJ)": 9.4, "rev-vdW-DF2": 10.1, "RPBE": null, "ωB97M-V": 9.1}, "spread_in_decades": 1.1}, {"celsius": 300, "log10_per_second": {"r²SCAN+rVV10": 10.3, "CCSD(T) on a cluster": 9.6, "HSE06-D3(BJ)": 9.9, "rev-vdW-DF2": 10.5, "RPBE": null, "ωB97M-V": 9.7}, "spread_in_decades": 0.9}, {"celsius": 400, "log10_per_second": {"r²SCAN+rVV10": 10.6, "CCSD(T) on a cluster": 10.0, "HSE06-D3(BJ)": 10.3, "rev-vdW-DF2": 10.8, "RPBE": null, "ωB97M-V": 10.1}, "spread_in_decades": 0.8}]}, {"of": "Backwards from the path's end over saddle 1. The molecule can desorb instead, so this doesn't rank gases by how readily they react.", "rates": [{"celsius": 100, "log10_per_second": {"r²SCAN+rVV10": 2.1, "CCSD(T) on a cluster": 1.0, "HSE06-D3(BJ)": 1.7, "rev-vdW-DF2": 2.2, "RPBE": null, "ωB97M-V": 1.3}, "spread_in_decades": 1.2}, {"celsius": 200, "log10_per_second": {"r²SCAN+rVV10": 3.9, "CCSD(T) on a cluster": 3.1, "HSE06-D3(BJ)": 3.6, "rev-vdW-DF2": 4.0, "RPBE": null, "ωB97M-V": 3.3}, "spread_in_decades": 0.9}, {"celsius": 300, "log10_per_second": {"r²SCAN+rVV10": 5.1, "CCSD(T) on a cluster": 4.5, "HSE06-D3(BJ)": 4.9, "rev-vdW-DF2": 5.2, "RPBE": null, "ωB97M-V": 4.6}, "spread_in_decades": 0.7}, {"celsius": 400, "log10_per_second": {"r²SCAN+rVV10": 6.0, "CCSD(T) on a cluster": 5.4, "HSE06-D3(BJ)": 5.8, "rev-vdW-DF2": 6.0, "RPBE": null, "ωB97M-V": 5.5}, "spread_in_decades": 0.6}]}]}, "notes": ["Where two minima follow each other on the path, the saddle between them wasn't located. They can differ in conformation or in bonding."], "states": {"about": "All of these are r²SCAN+rVV10's, unless a key names another method. An atom's number is its place in the cell, and a bonded neighbour is any atom within about 1.3 times the sum of the covalent radii, which at a saddle can be a mere contact. Energies count from the surface before the step, with any arriving gas far away. An imaginary wavenumber is from DFT's curvature along a direction that the optimiser's model gave, so its size is a lower limit. Stiff vibrations are the harmonic ones above 1300 cm⁻¹, of the atoms around the reacting bonds alone. A slab's gap and edges are those of the whole thin slab at its k-points, surface states and underside included, so they aren't the material's own. Where a molecule has no bound empty level, its LUMO is a state of its box. The dipole is the whole cell's, and is positive where its positive end is on top.", "in_order": [{"state": "the surface before the step", "is": "a minimum", "lengths_Å": {"O105–H109": 0.96, "H102–O105": 2.3, "O98–H102": 0.97}, "stiff_vibrations_per_cm": [3729, 3804], "bonded_neighbours_Å": {"O98": "H102 0.97, Si74 1.63", "H102": "O98 0.97", "O105": "H109 0.96, Si81 1.63", "H109": "O105 0.96"}, "bader_charges_e": {"O98": -1.46, "H102": 0.62, "O105": -1.45, "H109": 0.62}, "gap_eV": {"r²SCAN+rVV10": 6.72, "HSE06-D3(BJ)": 7.77}, "band_edges_from_the_vacuum_eV": {"r²SCAN+rVV10": {"highest_filled": -8.31, "lowest_empty": -1.59}, "HSE06-D3(BJ)": {"highest_filled": -9.17, "lowest_empty": -1.4}}, "dipole_e_Å": -0.08}, {"state": "the arriving gas", "is": "a molecule of BBr₃", "lengths_Å": {"B113–Br114": 1.9}, "bonded_neighbours_Å": {"B113": "Br115 1.90, Br116 1.90, Br114 1.90", "Br114": "B113 1.90"}, "bader_charges_e": {"B113": 1.73, "Br114": -0.58}, "homo_lumo_gap_eV": {"r²SCAN+rVV10": 4.63, "HSE06-D3(BJ)": 5.41}}, {"state": "the adsorbed complex", "is": "a minimum off the path, the lowest that was found with the gas whole, which may lie at another site", "energy_eV": -0.81, "lengths_Å": {"B113–Br114": 1.97, "B113–O105": 1.54, "Br115–H102": 2.39}, "stiff_vibrations_per_cm": [1399, 3194, 3620], "bonded_neighbours_Å": {"H102": "O98 0.97", "O105": "H109 1.00, B113 1.54, Si81 1.71", "B113": "O105 1.54, Br114 1.97, Br116 2.00, Br115 2.04", "Br114": "B113 1.97", "Br115": "B113 2.04"}, "bader_charges_e": {"H102": 0.62, "O105": -1.54, "B113": 1.76, "Br114": -0.57, "Br115": -0.57, "sum over the atoms from the gas": 0.04}, "gap_eV": {"r²SCAN+rVV10": 5.1, "HSE06-D3(BJ)": 5.85}, "dipole_e_Å": -0.56, "other_bonds_since_the_reactants": "O105–B113 formed"}, {"state": "the path's start", "is": "a minimum", "energy_eV": -0.68, "lengths_Å": {"H109–Br114": 3.93, "B113–O98": 1.57, "O105–H109": 0.97, "H102–O105": 1.77, "B113–Br114": 1.99, "O98–H102": 1.01}}, {"state": "saddle 1", "is": "a saddle", "energy_eV": -0.49, "lengths_Å": {"H109–Br114": 3.51, "B113–O98": 1.48, "O105–H109": 0.98, "H102–O105": 1.15, "B113–Br114": 2.01, "O98–H102": 1.34}, "angles_deg": {"O105–H109–Br114": 96, "B113–Br114–H109": 75, "Br114–B113–O98": 108, "H102–O98–B113": 105}, "imaginary_wavenumber_per_cm": 400, "stiff_vibrations_per_cm": [1398, 1595, 3514], "bonded_neighbours_Å": {"O98": "B113 1.48, Si74 1.67", "H102": "O105 1.15", "O105": "H109 0.98, H102 1.15, Si81 1.72", "H109": "O105 0.98", "B113": "O98 1.48, Br114 2.01, Br115 2.02, Br116 2.05", "Br114": "B113 2.01"}, "bader_charges_e": {"O98": -1.62, "H102": 0.66, "O105": -1.39, "H109": 0.66, "B113": 1.78, "Br114": -0.59}, "gap_eV": {"r²SCAN+rVV10": 4.69, "HSE06-D3(BJ)": 5.44}, "dipole_e_Å": -0.69}, {"state": "intermediate 1", "is": "a minimum", "energy_eV": -0.95, "lengths_Å": {"H109–Br114": 3.64, "B113–O98": 1.38, "O105–H109": 0.98, "H102–O105": 1.08, "B113–Br114": 2.0, "O98–H102": 2.97}, "stiff_vibrations_per_cm": [1531, 1885, 3431], "bonded_neighbours_Å": {"O98": "B113 1.38, Si74 1.61", "H102": "O105 1.08, Br116 1.88", "O105": "H109 0.98, H102 1.08, Si81 1.72", "H109": "O105 0.98", "B113": "O98 1.38, Br114 2.00, Br115 2.01, Br116 2.26", "Br114": "B113 2.00"}, "bader_charges_e": {"O98": -1.69, "H102": 0.59, "O105": -1.38, "H109": 0.68, "B113": 1.84, "Br114": -0.6}, "gap_eV": {"r²SCAN+rVV10": 4.92, "HSE06-D3(BJ)": 5.66}, "dipole_e_Å": -0.57, "other_bonds_since_the_reactants": "H102–Br116 formed"}, {"state": "intermediate 2", "is": "a minimum", "energy_eV": -0.93, "lengths_Å": {"H109–Br114": 2.3, "B113–O98": 1.38, "O105–H109": 1.0, "H102–O105": 1.05, "B113–Br114": 2.04, "O98–H102": 3.05}}, {"state": "saddle 2", "is": "a saddle", "energy_eV": -0.78, "lengths_Å": {"H109–Br114": 1.58, "B113–O98": 1.36, "O105–H109": 1.4, "H102–O105": 0.98, "B113–Br114": 2.26, "O98–H102": 3.31}, "angles_deg": {"O105–H109–Br114": 163, "B113–Br114–H109": 88, "Br114–B113–O98": 106, "H102–O98–B113": 72}, "imaginary_wavenumber_per_cm": 159, "stiff_vibrations_per_cm": [1303, 3539], "bonded_neighbours_Å": {"O98": "B113 1.36, Si74 1.62", "H102": "O105 0.98", "O105": "H102 0.98, Si81 1.67", "H109": "Br114 1.58", "B113": "O98 1.36, Br115 1.97, Br116 2.06, Br114 2.26", "Br114": "H109 1.58, B113 2.26"}, "bader_charges_e": {"O98": -1.69, "H102": 0.62, "O105": -1.39, "H109": 0.42, "B113": 1.84, "Br114": -0.3}, "gap_eV": {"r²SCAN+rVV10": 5.53, "HSE06-D3(BJ)": 6.27}, "dipole_e_Å": -0.28}, {"state": "the path's end", "is": "a minimum", "energy_eV": -1.15, "lengths_Å": {"H109–Br114": 1.45, "B113–O98": 1.32, "O105–H109": 3.57, "H102–O105": 0.96, "B113–Br114": 3.42, "O98–H102": 2.96}, "stiff_vibrations_per_cm": [1426, 2279, 3770], "bonded_neighbours_Å": {"O98": "B113 1.32, Si74 1.64", "H102": "O105 0.96", "O105": "H102 0.96, Si81 1.61", "H109": "Br114 1.45", "B113": "O98 1.32, Br115 1.91, Br116 1.95", "Br114": "H109 1.45"}, "bader_charges_e": {"O98": -1.67, "H102": 0.62, "O105": -1.46, "H109": 0.25, "B113": 2.01, "Br114": -0.26}, "gap_eV": {"r²SCAN+rVV10": 5.45, "HSE06-D3(BJ)": 6.26}, "dipole_e_Å": -0.2}, {"state": "the surface after the step", "is": "a minimum", "lengths_Å": {"B113–O98": 1.32, "H102–O105": 0.96, "O98–H102": 2.9}, "stiff_vibrations_per_cm": [1433, 3792], "bonded_neighbours_Å": {"O98": "B113 1.32, Si74 1.65", "H102": "O105 0.96", "O105": "H102 0.96, Si81 1.61", "B113": "O98 1.32, Br115 1.91, Br116 1.95"}, "bader_charges_e": {"O98": -1.66, "H102": 0.61, "O105": -1.46, "B113": 2.0}, "gap_eV": {"r²SCAN+rVV10": 5.74, "HSE06-D3(BJ)": 6.56}, "band_edges_from_the_vacuum_eV": {"r²SCAN+rVV10": {"highest_filled": -7.74, "lowest_empty": -2.0}, "HSE06-D3(BJ)": {"highest_filled": -8.32, "lowest_empty": -1.75}}, "dipole_e_Å": -0.06}, {"state": "the leaving gas", "is": "a molecule of HBr", "lengths_Å": {"H109–Br114": 1.42}, "stiff_vibrations_per_cm": [2637], "bonded_neighbours_Å": {"H109": "Br114 1.42", "Br114": "H109 1.42"}, "bader_charges_e": {"H109": 0.13, "Br114": -0.13}, "homo_lumo_gap_eV": {"r²SCAN+rVV10": 6.8, "HSE06-D3(BJ)": 7.32}}]}, "structures": {"about": "Positions in Å of the reacting groups and the atoms that hold them, with the vacuum along +z. The slab is periodic in its plane, so two bonded atoms may be printed a cell apart. The minima and saddles are r²SCAN+rVV10's.", "the path's start": "Si74 1.23 10.65 12.34; Si81 4.99 12.29 12.68; O98 1.71 11.30 13.86; H102 2.71 11.39 13.95; O105 4.47 11.49 14.02; H109 4.86 10.64 14.26; B113 1.15 11.17 15.32; Br114 1.55 9.32 15.92; Br115 -0.80 11.58 15.31; Br116 2.18 12.56 16.36", "saddle 1": "Si74 1.27 10.68 12.37; Si81 4.97 12.27 12.59; O98 1.85 11.32 13.81; H102 3.19 11.35 13.89; O105 4.34 11.37 13.91; H109 4.65 10.45 14.05; B113 1.37 11.24 15.20; Br114 1.87 9.44 15.93; Br115 -0.61 11.58 15.33; Br116 2.36 12.72 16.22", "saddle 2": "Si74 1.21 10.63 12.32; Si81 5.06 12.31 12.74; O98 1.46 11.34 13.76; H102 4.42 12.27 14.90; O105 4.82 11.65 14.26; H109 4.12 10.51 14.66; B113 1.50 11.09 15.10; Br114 3.11 9.53 15.38; Br115 -0.11 10.34 15.95; Br116 2.30 12.68 16.14", "the path's end": "Si74 1.20 10.59 12.32; Si81 5.06 12.31 12.80; O98 1.45 11.24 13.80; H102 4.19 11.75 14.80; O105 4.93 11.57 14.22; H109 3.67 8.31 14.98; B113 1.01 11.41 15.04; Br114 2.47 8.40 15.78; Br115 -0.72 10.88 15.64; Br116 2.17 12.37 16.27"}, "run_times": ["search for the step's paths with the learned potential PET-MAD and D3(BJ) (116 atoms): 4,419 s on 16 vCPUs (AMD EPYC).", "first guesses at the step's saddles with the learned potential PET-MAD and D3(BJ) (116 atoms): 392 s on 16 vCPUs (AMD EPYC).", "searches for saddles and their ends with a learned potential, and not DFT, 3 runs (116 atoms): 20 to 246 s each on one shared H100.", "turning groups about their bonds, with no energies: 2 s on 4 vCPUs (AMD EPYC).", "relaxations with a learned potential, and not DFT, 2 runs (114 to 116 atoms): 24 to 45 s each on one shared H100.", "checks of the proposed structures with the learned potential PET-MAD and D3(BJ), 2 runs (116 atoms): 33 to 414 s each on 8 vCPUs (AMD EPYC, Intel Xeon).", "r²SCAN+rVV10 relaxation in our DFT code, with the learned potential PET-MAD choosing the steps, 11 runs (112 to 116 atoms): 25 to 101 s each on 16 vCPUs (AMD EPYC, Intel Xeon).", "r²SCAN+rVV10 single point in our DFT code, with a search for lower electronic states, 17 runs (112 to 116 atoms): 40 to 148 s each on 16 vCPUs (AMD EPYC, Intel Xeon).", "r²SCAN+rVV10 relaxation of a molecule in our DFT code, with the learned potential PET-MAD choosing the steps, 2 runs (2 to 4 atoms): 21 to 31 s each on 8 vCPUs (AMD EPYC, Intel Xeon).", "r²SCAN+rVV10 single point of a molecule in our DFT code, with a search for lower electronic states, 2 runs (2 to 4 atoms): 24 to 30 s each on 8 vCPUs (AMD EPYC, Intel Xeon).", "r²SCAN+rVV10 search for saddles and their ends in our DFT code, with the learned potential PET-MAD choosing the steps, 3 runs (116 atoms): 542 to 1,510 s each on 16 vCPUs (AMD EPYC, Intel Xeon).", "search for the lowest product with the learned potential PET-MAD and D3(BJ) (116 atoms): 438 s on 16 vCPUs (AMD EPYC).", "rev-vdW-DF2 single point in our DFT code, with a search for lower electronic states, 2 runs (112 to 114 atoms): 44 to 46 s each on 16 vCPUs (Intel Xeon).", "RPBE single point in our DFT code, with a search for lower electronic states, 2 runs (112 to 114 atoms): 17 to 22 s each on 16 vCPUs (AMD EPYC).", "HSE06-D3(BJ) single point in our DFT code, with a search for lower electronic states (114 atoms): 14 s on one H100.", "ωB97M-V single point in our DFT code, with a search for lower electronic states (114 atoms): 29 s on one H100.", "rev-vdW-DF2 single point of a molecule in our DFT code, with a search for lower electronic states, 2 runs (2 to 4 atoms): 43 to 58 s each on 8 vCPUs (Intel Xeon).", "RPBE single point of a molecule in our DFT code, with a search for lower electronic states, 2 runs (2 to 4 atoms): 12 to 18 s each on 8 vCPUs (AMD EPYC, Intel Xeon).", "HSE06-D3(BJ) single point of a molecule in our DFT code, with a search for lower electronic states, 2 runs (2 to 4 atoms): 25 to 94 s each on 8 vCPUs (AMD EPYC, Intel Xeon).", "ωB97M-V single point of a molecule in our DFT code, with a search for lower electronic states, 2 runs (2 to 4 atoms): 45 to 216 s each on 8 vCPUs (AMD EPYC, Intel Xeon).", "HSE06-D3(BJ) single point in our DFT code, with a search for lower electronic states (112 atoms): 13 s on one H200.", "ωB97M-V single point in our DFT code, with a search for lower electronic states (112 atoms): 24 s on one H200.", "rev-vdW-DF2 single points on 6 structures in our DFT code, with a search for lower electronic states (116 atoms): 245 s on 16 vCPUs (AMD EPYC).", "RPBE single points on 6 structures in our DFT code, with a search for lower electronic states (116 atoms): 135 s on 16 vCPUs (AMD EPYC).", "HSE06-D3(BJ) single points on 6 structures in our DFT code, with a search for lower electronic states (116 atoms): 80 s on one H100.", "ωB97M-V single points on 6 structures in our DFT code, with a search for lower electronic states (116 atoms): 192 s on one H100.", "r²SCAN+rVV10 force constants by finite differences in our DFT code, 7 runs (112 to 116 atoms): 207 to 858 s each on 16 vCPUs (AMD EPYC, Intel Xeon).", "r²SCAN+rVV10 force constants by finite differences in our DFT code, 2 runs (2 to 4 atoms): 35 to 84 s each on 8 vCPUs (AMD EPYC).", "single points of a molecule or a capped cluster in HSE06-D3(BJ), ωB97M-V, r²SCAN+rVV10, in a triple-zeta basis, in our DFT code, 9 runs (2 to 16 atoms): 3 to 65 s each on 8 vCPUs (AMD EPYC, Intel Xeon).", "CCSD(T) of a molecule or a capped cluster in a triple-zeta basis, with MP2 in a quadruple-zeta one, in our DFT code, 2 runs (2 to 12 atoms): 6 to 26 s each on 8 vCPUs (AMD EPYC).", "CCSD(T) of a molecule or a capped cluster in a triple-zeta basis, with MP2 in a quadruple-zeta one, in our DFT code, 2 runs (4 to 14 atoms): 17 to 85 s each on 16 vCPUs (AMD EPYC, Intel Xeon).", "CCSD(T) of a molecule or a capped cluster in a triple-zeta basis, with MP2 in a quadruple-zeta one, in our DFT code, 5 runs (16 atoms): 34 to 127 s each on 32 vCPUs (AMD EPYC, AMD EPYC 9755, Intel Xeon)."]}